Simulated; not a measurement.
{"formula": "K2ScHBr6", "space_group": "P-1", "property": "orbital make-up of the electronic states", "method": {"name": "r²SCAN+rVV10, with Löwdin's projections of the states", "program": "our DFT code", "known_error": "In our tests on 61 crystals, our DFT code and VASP agreed within 0.05 eV on a centre and 1 point on a share nine times in ten, but another choice of orbitals often changes a share by 10 to 60% of itself, and typically moves a centre by 0.1 eV, or by 0.3 for an early metal's d and 0.7 for a metal's p."}, "notes": ["Our DFT code projects the states on free atoms' orbitals, made orthogonal by Löwdin's method, and our own script averages over energy, so counts and shares are approximate.", "A shell's centre is the mean energy of the middle 80% of its filled states, over all its element's atoms, and its marks are the means around their 10% and 90% points. Its count includes its share of the bonds, so a formally empty shell has one too.", "Energies are from the valence-band top, and states are counted down to −12 eV, or −17 for K 3p, Sc 3d and Br 4p. A shell may have gaps between its marks, so its centre is a mean and needn't be a level. Weight in a distant band can pull a mark far out, and the centre too.", "The shares of the highest filled and the lowest empty state are means over any states that are degenerate with them. Those within 0.3 eV can differ, since a flatter band nearby can outweigh that state.", "The rest of the states lies in shells that aren't named, such as most elements' outer s, or in no orbital, as between the atoms. Most metals' empty p shells aren't projected on, so their neighbours' counts and shares take in part of that weight.", "The d shell of Sc is wide enough to take in part of the neighbours' states, so its weight in the filled states can be too high.", "These states are calculated without spin–orbit coupling, which would split Br 4p.", "The remaining notes are on the crystal's structure and ground state.", "The gap of a halide in r²SCAN+rVV10 is typically 25 to 35% too narrow, by our tests."], "caution": "The crystal's structure or ground state is in some doubt; see the notes after the results.", "structure": {"cell": {"a": 6.491, "b": 7.612, "c": 7.876, "alpha": 126.62, "beta": 90.72, "gamma": 101.41}, "sites": [["K", "2i", 0.2029, 0.3638, 0.7331], ["Sc", "1a", 0, 0, 0], ["H", "1g", 0, 0.5, 0.5], ["Br", "2i", 0.1925, 0.7498, 0.6559], ["Br", "2i", 0.2174, 0.919, 0.2226], ["Br", "2i", 0.303, 0.3533, 0.1292]], "relaxed_in": "r²SCAN+rVV10", "starting_structure": "a calculated one from the Alexandria database"}, "values": {"filled_shells": {"K 3p": {"electrons_per_atom": 6.0, "centre_eV": -12.09, "lower_mark_eV": -12.2, "upper_mark_eV": -12.0}, "Sc 3d": {"electrons_per_atom": 1.5, "centre_eV": null, "lower_mark_eV": null, "upper_mark_eV": -0.9}, "H 1s": {"electrons_per_atom": 0.6, "centre_eV": -5.45, "lower_mark_eV": -5.5, "upper_mark_eV": -4.9}, "Br 4p": {"electrons_per_atom": 5.5, "centre_eV": -1.35, "lower_mark_eV": -2.9, "upper_mark_eV": -0.3}}, "shares_within_0.3_eV_of_the_valence_band_top_percent": {"Br 4p": 99, "the rest": 1}, "shares_within_0.3_eV_of_the_conduction_band_bottom_percent": {"Sc 3d": 87, "Br 4p": 9, "H 1s": 1, "the rest": 3}, "shares_of_the_highest_filled_state_percent": {"Br 4p": 99, "the rest": 1}, "shares_of_the_lowest_empty_state_percent": {"Sc 3d": 86, "Br 4p": 8, "H 1s": 3, "the rest": 3}}, "ground_state": {"method": "r²SCAN+rVV10", "program": "our DFT code", "energy_above_hull_meV_per_atom": 42, "magnetic_order": "none"}, "notes_on_the_results": {"notes": ["Part of Sc 3d lies far down, among the s bands, which pull its lower mark down to −8.7 eV, and can pull its centre too, which comes out at −1.97 eV, so neither is given as a value.", "The highest energy at which K 3p holds most of the states is −11.97 eV, and the next band begins 6.45 eV above that.", "The remaining notes are on the crystal's structure and ground state.", "The crystal's relaxation moved far from the starting structure."]}, "run_times": {"this_property": ["Our DFT code, r²SCAN+rVV10 single point with density of states (10 atoms, 4×4×4 k-mesh, 648-point k-mesh for the density of states): 58 s on 16 vCPUs (Intel Xeon)."]}}